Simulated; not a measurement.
{"formula": "MgCoP2O7", "space_group": "P2_1/c", "property": "orbital make-up of the electronic states", "method": {"name": "r²SCAN+U (U = 2.3 eV on Co), with Löwdin's projections of the states", "program": "our DFT code", "known_error": "In our tests on eleven compounds of Cr to Ni, VASP's U, which acts on other orbitals than our DFT code's, gave the d states 1 to 9 points more of the valence edge, in one made the lowest empty state another band's, and moved the d states' centre up by up to 0.4 eV and the anion's p down by up to 0.6 in the five where those were compared, while another choice of orbitals often changes a share by 10 to 60% of itself."}, "notes": ["Our DFT code projects the states on free atoms' orbitals, made orthogonal by Löwdin's method, and our own script averages over energy, so counts and shares are approximate.", "A shell's centre is the mean energy of the middle 80% of its filled states, over all its element's atoms, and its marks are the means around their 10% and 90% points. Its count includes its share of the bonds, so a formally empty shell has one too.", "What a shell has below the lowest energy that is counted, as in the 2s bands of N, O and F, is left out, so its count can be short.", "Energies are from the valence-band top, and states are counted down to −12 eV. A shell may have gaps between its marks, so its centre is a mean and needn't be a level. Weight in a distant band can pull a mark far out, and the centre too.", "The U lowers the filled states of the shell that it acts on and raises the empty ones, so these figures depend on its size.", "The shares of the highest filled and the lowest empty state are means over any states that are degenerate with them. Those within 0.3 eV can differ, since a flatter band nearby can outweigh that state.", "The rest of the states lies in shells that aren't named, such as most elements' outer s, or in no orbital, as between the atoms. Most metals' empty p shells aren't projected on, so their neighbours' counts and shares take in part of that weight.", "The remaining notes are on the crystal's structure and ground state.", "In our tests on oxides, the gap in r²SCAN with a U missed measured ones by 0.5 eV on average, and was about as often too wide as too narrow.", "r²SCAN+U can choose the wrong magnetic order, or give one to a crystal that really has none."], "caution": "The crystal's structure or ground state is in some doubt; see the notes after the results.", "structure": {"cell": {"a": 6.983, "b": 8.364, "c": 9.037, "beta": 113.47}, "sites": [["Mg", "4e", 0.194, 0.0586, 0.3186], ["Co", "4e", 0.2683, 0.0746, 0.8924], ["P", "4e", 0.0303, 0.7235, 0.9664], ["P", "4e", 0.4379, 0.7311, 0.2566], ["O", "4e", 0.0185, 0.0899, 0.6578], ["O", "4e", 0.0497, 0.6137, 0.3976], ["O", "4e", 0.123, 0.2297, 0.4515], ["O", "4e", 0.2499, 0.6678, 0.0969], ["O", "4e", 0.3795, 0.2372, 0.2959], ["O", "4e", 0.3799, 0.6113, 0.8053], ["O", "4e", 0.4728, 0.5987, 0.3813]], "relaxed_in": "r²SCAN+U (U = 2.3 eV on Co)", "starting_structure": "a calculated one from the Materials Project"}, "values": {"filled_shells": {"Co 3d": {"electrons_per_atom": 7.2, "centre_eV": -2.3, "lower_mark_eV": -5.1, "upper_mark_eV": -0.2}, "P 3p": {"electrons_per_atom": 1.1, "centre_eV": -6.03, "lower_mark_eV": -9.6, "upper_mark_eV": -2.9}, "O 2p": {"electrons_per_atom": 5.1, "centre_eV": -3.61, "lower_mark_eV": -7.3, "upper_mark_eV": -1.1}}, "shares_within_0.3_eV_of_the_valence_band_top_percent": {"Co 3d": 68, "O 2p": 30, "the rest": 1}, "shares_within_0.3_eV_of_the_conduction_band_bottom_percent": {"Co 3d": 95, "O 2p": 2, "the rest": 2}, "shares_of_the_highest_filled_state_percent": {"Co 3d": 62, "O 2p": 36, "the rest": 1}, "shares_of_the_lowest_empty_state_percent": {"Co 3d": 96, "O 2p": 2, "the rest": 2}}, "ground_state": {"method": "r²SCAN+U", "program": "our DFT code", "energy_above_hull_meV_per_atom": 2, "magnetic_order": "antiferromagnetic"}, "notes_on_the_results": {"notes": ["The remaining notes are on the crystal's structure and ground state.", "The electrons with a U may settle in several states, and this is the lowest that a search found in this cell."]}, "run_times": {"this_property": ["Our DFT code, r²SCAN+U single point with density of states (44 atoms, 36 k-points, 441-point k-mesh for the density of states, spin-polarised): 6.7 min on 16 vCPUs (AMD EPYC)."]}}